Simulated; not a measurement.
{"formula": "K2FeO3", "space_group": "C2/c", "property": "electric field gradients and quadrupole couplings", "method": {"name": "r²SCAN+U (U = 2.5 eV on Fe)", "program": "dft", "known_error": "In our tests on 74 crystals, none a known magnet or with a U, 83 quadrupole couplings lay typically 10% from the measured ones, but small ones can be far off, and in four salts with nearly degenerate d orbitals Fe's Mössbauer splittings were mostly 1.6 to 3 times too large."}, "notes": ["The gradients are for atoms at rest. Vzz is the tensor's principal value of largest size. A coupling is the size of eQVzz/h, for the isotope's tabulated quadrupole moment Q (Stone, IAEA, INDC(NDS)-0833, 2021). A site's number counts its element's sites in the structure's order.", "The gradients are those of the magnetic state, whose order, uneven filling of the orbitals or slight distortion can give a site a gradient or an asymmetry that the structure's symmetry forbids. Where it makes a site's atoms differ, the largest is given. An NQR line leaves out the hyperfine field of that order, which would split it.", "The remaining notes are on the crystal's structure and ground state.", "In our tests on oxides, the gap in r²SCAN with a U missed measured ones by 0.5 eV on average, and was about as often too wide as too narrow.", "r²SCAN+U can choose the wrong magnetic order, or give one to a crystal that really has none."], "caution": "The crystal's structure or ground state is in some doubt; see the notes after the results.", "values": {"sites": {"K": {"Vzz_1e21_V_per_m2": 2.39, "asymmetry": 0.63, "Vzz_axis": "at 78° to its shortest bond (to O)", "isotope": "39K", "quadrupole_coupling_size_MHz": 3.48, "highest_NQR_line_MHz": 1.85}, "Fe": {"Vzz_1e21_V_per_m2": -4.66, "asymmetry": 0.74}, "O1": {"Vzz_1e21_V_per_m2": 6.0, "asymmetry": 0.48, "isotope": "17O", "quadrupole_coupling_size_MHz": 3.72, "highest_NQR_line_MHz": 1.07}, "O2": {"Vzz_1e21_V_per_m2": -6.67, "asymmetry": 0.64, "isotope": "17O", "quadrupole_coupling_size_MHz": 4.13, "highest_NQR_line_MHz": 1.16}}}, "structure": {"cell": {"a": 9.822, "b": 7.094, "c": 5.26, "beta": 91.3}, "sites": [["K", "8f", 0.1584, 0.1456, 0.2296], ["Fe", "4e", 0, 0.5808, 0.25], ["O", "4e", 0, 0.8331, 0.25], ["O", "8f", 0.1234, 0.4611, 0.4966]], "relaxed_in": "r²SCAN+U (U = 2.5 eV on Fe)", "starting_structure": "a calculated one from the Alexandria database"}, "ground_state": {"method": "r²SCAN+U", "program": "dft", "energy_above_hull_meV_per_atom": 13, "magnetic_order": "antiferromagnetic"}, "notes_on_the_results": {"notes": ["The remaining notes are on the crystal's structure and ground state.", "The electrons with a U may settle in several states, and this is the lowest that a search found in this cell."]}, "run_times": {"this_property": ["r²SCAN+U single point with electric field gradients (12 atoms, 216 k-points, spin-polarised): 36 s on 16 vCPUs (Intel Xeon)."]}}